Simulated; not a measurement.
{"formula": "MgCdS2", "space_group": "P1", "property": "electric field gradients and quadrupole couplings", "method": {"name": "r²SCAN", "program": "dft", "known_error": "In our tests on 74 crystals, 83 quadrupole couplings of various elements lay typically 10% from the measured ones, and within 25% four times in five, though small ones can be far off."}, "notes": ["The gradients are for atoms at rest. Vzz is the tensor's principal value of largest size. A coupling is the size of eQVzz/h, for the isotope's tabulated quadrupole moment Q (Stone, IAEA, INDC(NDS)-0833, 2021). A site's number counts its element's sites in the structure's order.", "The remaining notes are on the crystal's structure and ground state.", "The gap in r²SCAN is typically 20 to 30% too narrow, by our tests."], "caution": "Some of these results are doubtful; see the notes after them.", "values": {"sites": {"Mg1": {"Vzz_1e21_V_per_m2": 1.07, "asymmetry": 0.4, "Vzz_axis": "at 65° to its shortest bond (to S)", "isotope": "25Mg", "quadrupole_coupling_size_MHz": 5.13, "highest_NQR_line_MHz": 1.5}, "Mg2": {"Vzz_1e21_V_per_m2": 1.04, "asymmetry": 0.83, "Vzz_axis": "at 63° to its shortest bond (to S)", "isotope": "25Mg", "quadrupole_coupling_size_MHz": 5.0, "highest_NQR_line_MHz": 1.36}, "Cd1": {"Vzz_1e21_V_per_m2": 5.61, "asymmetry": 0.84}, "Cd2": {"Vzz_1e21_V_per_m2": 7.94, "asymmetry": 0.53}, "S1": {"Vzz_1e21_V_per_m2": 5.03, "asymmetry": 0.67, "isotope": "33S", "quadrupole_coupling_size_MHz": 8.44, "highest_NQR_line_MHz": 4.52}, "S2": {"Vzz_1e21_V_per_m2": -3.25, "asymmetry": 0.57, "isotope": "33S", "quadrupole_coupling_size_MHz": 5.45, "highest_NQR_line_MHz": 2.87}, "S3": {"Vzz_1e21_V_per_m2": 4.15, "asymmetry": 0.66, "isotope": "33S", "quadrupole_coupling_size_MHz": 6.97, "highest_NQR_line_MHz": 3.73}, "S4": {"Vzz_1e21_V_per_m2": 3.85, "asymmetry": 0.37, "isotope": "33S", "quadrupole_coupling_size_MHz": 6.47, "highest_NQR_line_MHz": 3.31}}}, "structure": {"cell": {"a": 3.907, "b": 6.329, "c": 7.773, "alpha": 89.49, "beta": 76.39, "gamma": 89.11}, "sites": [["Mg", "1a", 0, 0, 0], ["Mg", "1a", 0.4588, 0.4133, 0.7128], ["Cd", "1a", 0.3243, 0.4967, 0.2467], ["Cd", "1a", 0.8779, 0.9135, 0.5434], ["S", "1a", 0.0435, 0.3019, 0.5366], ["S", "1a", 0.2883, 0.7873, 0.7396], ["S", "1a", 0.4893, 0.2387, 0.9952], ["S", "1a", 0.8219, 0.7585, 0.25]], "relaxed_in": "r²SCAN", "starting_structure": "a calculated one from the Alexandria database"}, "ground_state": {"method": "r²SCAN", "program": "dft", "energy_above_hull_meV_per_atom": 76, "magnetic_order": "none"}, "notes_on_the_results": {"notes": ["Where the asymmetry is near 1, Vzz's sign and axis say little.", "The remaining notes are on the crystal's structure and ground state.", "Another structure of this formula, one built by analogy in space group P-4m2, lies 59 meV per atom below the crystal."]}, "run_times": {"this_property": ["r²SCAN single point with electric field gradients (8 atoms, 192 k-points): 21 s on 4 vCPUs (AMD EPYC)."]}}